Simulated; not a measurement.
{"formula": "C3H10Cu2N14", "space_group": "P-1", "property": "electric field gradients and quadrupole couplings", "method": {"name": "r²SCAN+rVV10", "program": "dft", "known_error": "In our tests on 74 crystals, none a known magnet or with a U, 83 quadrupole couplings lay typically 10% from the measured ones, but small ones can be far off, and in four salts with nearly degenerate d orbitals Fe's Mössbauer splittings were mostly 1.6 to 3 times too large."}, "notes": ["The gradients are for atoms at rest. Vzz is the tensor's principal value of largest size. A coupling is the size of eQVzz/h, for the isotope's tabulated quadrupole moment Q (Stone, IAEA, INDC(NDS)-0833, 2021). A site's number counts its element's sites in the structure's order.", "The gradients are those of the magnetic state, whose order, uneven filling of the orbitals or slight distortion can give a site a gradient or an asymmetry that the structure's symmetry forbids. Where it makes a site's atoms differ, the largest is given. An NQR line leaves out the hyperfine field of that order, which would split it.", "Our tests had no ²H, and no ¹⁴N in a molecule. Where water or a CH₃, NH₃ or NH₄ group turns, a measured coupling is an average, and can be far smaller.", "The remaining notes are on the crystal's structure and ground state.", "r²SCAN makes azides too stable beside N₂. So an azide can seem stable though the real one would release energy by giving off N₂.", "Without a U, the gap in r²SCAN+rVV10 of a compound with moments on an open d shell can be several times too narrow.", "r²SCAN+rVV10 can choose the wrong magnetic order, or give one to a crystal that really has none."], "caution": "Some of these results are doubtful; see the notes after them.", "values": {"sites": {"Cu1": {"Vzz_1e21_V_per_m2": -8.15, "asymmetry": 0.54, "Vzz_axis": "at 86° to its shortest bond (to N)", "isotope": "63Cu", "quadrupole_coupling_size_MHz": 43.3, "highest_NQR_line_MHz": 22.7}, "Cu2": {"Vzz_1e21_V_per_m2": -8.6, "asymmetry": 0.19, "Vzz_axis": "at 88° to its shortest bond (to N)", "isotope": "63Cu", "quadrupole_coupling_size_MHz": 45.7, "highest_NQR_line_MHz": 23.0}, "C1": {"Vzz_1e21_V_per_m2": 3.01, "asymmetry": 0.22}, "C2": {"Vzz_1e21_V_per_m2": 3.07, "asymmetry": 0.15}, "C3": {"Vzz_1e21_V_per_m2": 2.98, "asymmetry": 0.27}, "N1": {"Vzz_1e21_V_per_m2": 7.34, "asymmetry": 0.16, "isotope": "14N", "quadrupole_coupling_size_MHz": 3.63, "highest_NQR_line_MHz": 2.87}, "N2": {"Vzz_1e21_V_per_m2": -5.34, "asymmetry": 0.47, "isotope": "14N", "quadrupole_coupling_size_MHz": 2.64, "highest_NQR_line_MHz": 2.29}, "N3": {"Vzz_1e21_V_per_m2": 5.72, "asymmetry": 0.32, "isotope": "14N", "quadrupole_coupling_size_MHz": 2.83, "highest_NQR_line_MHz": 2.35}, "N4": {"Vzz_1e21_V_per_m2": -0.66, "asymmetry": 0.2, "isotope": "14N", "quadrupole_coupling_size_MHz": 0.328, "highest_NQR_line_MHz": 0.262}, "N5": {"Vzz_1e21_V_per_m2": 1.38, "asymmetry": 0.4, "isotope": "14N", "quadrupole_coupling_size_MHz": 0.682, "highest_NQR_line_MHz": 0.58}, "N6": {"Vzz_1e21_V_per_m2": -1.04, "asymmetry": 0.49, "isotope": "14N", "quadrupole_coupling_size_MHz": 0.516, "highest_NQR_line_MHz": 0.45}, "N7": {"Vzz_1e21_V_per_m2": 5.78, "asymmetry": 0.58, "isotope": "14N", "quadrupole_coupling_size_MHz": 2.86, "highest_NQR_line_MHz": 2.55}, "N8": {"Vzz_1e21_V_per_m2": 7.53, "asymmetry": 0.36, "isotope": "14N", "quadrupole_coupling_size_MHz": 3.72, "highest_NQR_line_MHz": 3.13}, "N9": {"Vzz_1e21_V_per_m2": -2.72, "asymmetry": 0.34, "isotope": "14N", "quadrupole_coupling_size_MHz": 1.35, "highest_NQR_line_MHz": 1.12}, "N10": {"Vzz_1e21_V_per_m2": -5.73, "asymmetry": 0.46, "isotope": "14N", "quadrupole_coupling_size_MHz": 2.83, "highest_NQR_line_MHz": 2.45}, "N11": {"Vzz_1e21_V_per_m2": -0.55, "asymmetry": 0.16, "isotope": "14N", "quadrupole_coupling_size_MHz": 0.273, "highest_NQR_line_MHz": 0.216}, "N12": {"Vzz_1e21_V_per_m2": -0.81, "asymmetry": 0.17, "isotope": "14N", "quadrupole_coupling_size_MHz": 0.401, "highest_NQR_line_MHz": 0.318}, "N13": {"Vzz_1e21_V_per_m2": 2.63, "asymmetry": 0.94, "isotope": "14N", "quadrupole_coupling_size_MHz": 1.3, "highest_NQR_line_MHz": 1.28}, "N14": {"Vzz_1e21_V_per_m2": -3.14, "asymmetry": 0.33, "isotope": "14N", "quadrupole_coupling_size_MHz": 1.55, "highest_NQR_line_MHz": 1.29}, "H1": {"Vzz_1e21_V_per_m2": 3.29, "asymmetry": 0.11, "isotope": "2H", "quadrupole_coupling_size_MHz": 0.227, "highest_NQR_line_MHz": 0.176}, "H2": {"Vzz_1e21_V_per_m2": 2.68, "asymmetry": 0.06, "isotope": "2H", "quadrupole_coupling_size_MHz": 0.185, "highest_NQR_line_MHz": 0.142}, "H3": {"Vzz_1e21_V_per_m2": 2.81, "asymmetry": 0.08, "isotope": "2H", "quadrupole_coupling_size_MHz": 0.194, "highest_NQR_line_MHz": 0.15}, "H4": {"Vzz_1e21_V_per_m2": 2.71, "asymmetry": 0.06, "isotope": "2H", "quadrupole_coupling_size_MHz": 0.187, "highest_NQR_line_MHz": 0.143}, "H5": {"Vzz_1e21_V_per_m2": 3.22, "asymmetry": 0.1, "isotope": "2H", "quadrupole_coupling_size_MHz": 0.222, "highest_NQR_line_MHz": 0.172}, "H6": {"Vzz_1e21_V_per_m2": 2.79, "asymmetry": 0.09, "isotope": "2H", "quadrupole_coupling_size_MHz": 0.193, "highest_NQR_line_MHz": 0.149}, "H7": {"Vzz_1e21_V_per_m2": 2.66, "asymmetry": 0.07, "isotope": "2H", "quadrupole_coupling_size_MHz": 0.184, "highest_NQR_line_MHz": 0.141}, "H8": {"Vzz_1e21_V_per_m2": 2.65, "asymmetry": 0.04, "isotope": "2H", "quadrupole_coupling_size_MHz": 0.183, "highest_NQR_line_MHz": 0.139}, "H9": {"Vzz_1e21_V_per_m2": 2.67, "asymmetry": 0.04, "isotope": "2H", "quadrupole_coupling_size_MHz": 0.185, "highest_NQR_line_MHz": 0.14}, "H10": {"Vzz_1e21_V_per_m2": 3.03, "asymmetry": 0.11, "isotope": "2H", "quadrupole_coupling_size_MHz": 0.209, "highest_NQR_line_MHz": 0.163}}}, "structure": {"cell": {"a": 7.387, "b": 8.107, "c": 9.778, "alpha": 91.55, "beta": 92.94, "gamma": 98.61}, "sites": [["Cu", "2i", 0.1951, 0.4273, 0.4731], ["Cu", "2i", 0.22, 0.7188, 0.6847], ["C", "2i", 0.1185, 0.9838, 0.8461], ["C", "2i", 0.1853, 0.6461, 0.9748], ["C", "2i", 0.2902, 0.936, 0.9152], ["N", "2i", 0.1168, 0.6612, 0.4891], ["N", "2i", 0.1126, 0.9306, 0.6998], ["N", "2i", 0.1543, 0.4283, 0.2754], ["N", "2i", 0.1515, 0.7554, 0.3964], ["N", "2i", 0.1804, 0.8416, 0.3071], ["N", "2i", 0.2336, 0.3495, 0.2], ["N", "2i", 0.2577, 0.1991, 0.4818], ["N", "2i", 0.299, 0.4975, 0.6599], ["N", "2i", 0.3035, 0.2753, 0.1205], ["N", "2i", 0.2965, 0.7573, 0.8844], ["N", "2i", 0.3706, 0.4104, 0.738], ["N", "2i", 0.3937, 0.1663, 0.433], ["N", "2i", 0.4393, 0.3261, 0.8097], ["N", "2i", 0.4778, 0.8738, 0.6127], ["H", "2i", -0.0178, 0.9178, 0.6568], ["H", "2i", -0.0049, 0.9203, 0.8897], ["H", "2i", 0.0437, 0.6688, 0.9661], ["H", "2i", 0.1187, 0.1181, 0.8588], ["H", "2i", 0.19, 0.0182, 0.6452], ["H", "2i", 0.1897, 0.5167, 0.944], ["H", "2i", 0.2374, 0.6681, 0.0813], ["H", "2i", 0.2945, 0.9615, 0.0258], ["H", "2i", 0.4103, 0.0081, 0.8734], ["H", "2i", 0.43, 0.7372, 0.8955]], "relaxed_in": "r²SCAN+rVV10", "starting_structure": "a measured one from the Crystallography Open Database"}, "ground_state": {"method": "r²SCAN+rVV10", "program": "dft", "energy_above_hull_meV_per_atom": 357, "magnetic_order": "antiferromagnetic"}, "notes_on_the_results": {"notes": ["By Löwdin's projections, Cu1's d orbitals hold 9.38 electrons, and dxy + dx²−y² − (dxz + dyz)/2 − dz² is −0.48, with z along the axis of Vzz; Cu2's d orbitals hold 9.35 electrons, and dxy + dx²−y² − (dxz + dyz)/2 − dz² is −0.50, with z along the axis of Vzz. These counts move charge from anions to cations, so they compare only between sites with like neighbours, and to about 0.03 electron. A positive imbalance makes Vzz more positive, but uneven p orbitals, which aren't counted, often outweigh it.", "Where the asymmetry is near 1, Vzz's sign and axis say little.", "The remaining notes are on the crystal's structure and ground state.", "Its volume ends 6% smaller than in the measured structure from which it began. The calculation leaves out thermal and zero-point expansion."]}, "run_times": {"this_property": ["r²SCAN+rVV10 single point with electric field gradients (116 atoms, 48 k-points, spin-polarised): 5.2 min on 16 vCPUs (AMD EPYC).", "r²SCAN+rVV10 single point (116 atoms, 48 k-points, spin-polarised): 6.6 min on 16 vCPUs (AMD EPYC).", "Together these used 3.2 vCPU-hours."]}}